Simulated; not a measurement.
{"formula": "LiMn5Cl12", "space_group": "C2/m", "property": "electric field gradients and quadrupole couplings", "method": {"name": "r²SCAN+U+rVV10 (U = 1.7 eV on Mn)", "program": "dft", "known_error": "In our tests on 74 crystals, none a known magnet or with a U, 83 quadrupole couplings lay typically 10% from the measured ones, but small ones can be far off, and in four salts with nearly degenerate d orbitals Fe's Mössbauer splittings were mostly 1.6 to 3 times too large."}, "notes": ["The gradients are for atoms at rest. Vzz is the tensor's principal value of largest size. A coupling is the size of eQVzz/h, for the isotope's tabulated quadrupole moment Q (Stone, IAEA, INDC(NDS)-0833, 2021). A site's number counts its element's sites in the structure's order.", "The remaining notes are on the crystal's structure and ground state.", "In our tests on five chlorides and bromides, the gap in r²SCAN with a U was up to 1.5 eV too narrow.", "r²SCAN+U+rVV10 can choose the wrong magnetic order, or give one to a crystal that really has none."], "caution": "The crystal's structure or ground state is in some doubt; see the notes after the results.", "structure": {"cell": {"a": 6.29, "b": 11.016, "c": 11.766, "beta": 80.36}, "sites": [["Li", "2a", 0, 0, 0], ["Mn", "2d", 0, 0.5, 0.5], ["Mn", "4g", 0, 0.3355, 0], ["Mn", "4h", 0, 0.1665, 0.5], ["Cl", "4i", 0.1279, 0, 0.6218], ["Cl", "4i", 0.3028, 0, 0.1188], ["Cl", "8j", 0.1281, 0.3333, 0.6212], ["Cl", "8j", 0.2162, 0.1716, 0.8838]], "relaxed_in": "r²SCAN+U+rVV10 (U = 1.7 eV on Mn)", "starting_structure": "a guess, made by putting other elements into another crystal's structure, and relaxing or resizing it with learned potentials"}, "values": {"sites": {"Li": {"Vzz_1e21_V_per_m2": 0.035, "asymmetry": 0.28, "isotope": "7Li", "quadrupole_coupling_size_MHz": 0.033, "highest_NQR_line_MHz": 0.017}, "Mn1": {"Vzz_1e21_V_per_m2": 0.73, "asymmetry": 0.15, "isotope": "55Mn", "quadrupole_coupling_size_MHz": 5.85, "highest_NQR_line_MHz": 1.75}, "Mn2": {"Vzz_1e21_V_per_m2": 0.93, "asymmetry": 0.74, "isotope": "55Mn", "quadrupole_coupling_size_MHz": 7.39, "highest_NQR_line_MHz": 2.04}, "Mn3": {"Vzz_1e21_V_per_m2": 0.81, "asymmetry": 0.07, "isotope": "55Mn", "quadrupole_coupling_size_MHz": 6.44, "highest_NQR_line_MHz": 1.93}, "Cl1": {"Vzz_1e21_V_per_m2": -1.77, "asymmetry": 0.28, "Vzz_axis": "at 60° to its shortest bond (to Mn)", "isotope": "35Cl", "quadrupole_coupling_size_MHz": 3.49, "highest_NQR_line_MHz": 1.77}, "Cl2": {"Vzz_1e21_V_per_m2": 8.58, "asymmetry": 0.67, "Vzz_axis": "towards a neighbouring Mn", "isotope": "35Cl", "quadrupole_coupling_size_MHz": 17.0, "highest_NQR_line_MHz": 9.08}, "Cl3": {"Vzz_1e21_V_per_m2": -1.83, "asymmetry": 0.38, "isotope": "35Cl", "quadrupole_coupling_size_MHz": 3.61, "highest_NQR_line_MHz": 1.85}, "Cl4": {"Vzz_1e21_V_per_m2": 12.5, "asymmetry": 0.33, "isotope": "35Cl", "quadrupole_coupling_size_MHz": 24.6, "highest_NQR_line_MHz": 12.5}}}, "ground_state": {"method": "r²SCAN+U+rVV10", "program": "dft", "energy_above_hull_meV_per_atom": 9, "magnetic_order": "ferromagnetic", "kind_of_order_is_decided_in_this_method": false}, "notes_on_the_results": {"notes": ["By Löwdin's projections, Cl2's p orbital along the axis of Vzz holds 1.77 electrons, and the two across it 1.91 each on average; Cl3's p orbital along the axis of Vzz holds 1.89 electrons, and the two across it 1.86 each on average; Cl4's p orbital along the axis of Vzz holds 1.72 electrons, and the two across it 1.91 each on average. These counts move charge from anions to cations, so they compare only between sites with like neighbours, and to about 0.03 electron. In our tests an imbalance of under 0.2 electron followed the gradient poorly.", "The gradients are those of the magnetic state, whose order, uneven filling of the orbitals or slight distortion can give a site a gradient or an asymmetry that the structure's symmetry forbids. Where it makes a site's atoms differ, the largest is given. Vzz runs from +8.6 to +12.5 at Cl4. An NQR line leaves out the hyperfine field of that order, which would split it.", "The remaining notes are on the crystal's structure and ground state.", "The magnetic order is undecided, since the lowest states are too close to rank with confidence.", "A distortion to a lower symmetry strains the crystal by up to 1.4% and shifts atoms by up to 0.06 Å, which is averaged out in the structure that is given.", "The electrons with a U may settle in several states, and this is the lowest that a search found in this cell."]}, "run_times": {"this_property": ["r²SCAN+U+rVV10 single point with electric field gradients, 2 runs (36 atoms, spin-polarised): 1.8 min (72 k-points) and 5.2 min (128 k-points) on 16 vCPUs.", "r²SCAN+U+rVV10 single point (36 atoms, 120 k-points, spin-polarised): 5.5 min on 16 vCPUs (AMD EPYC).", "Together these used 3.3 vCPU-hours."]}}